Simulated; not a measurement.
{"formula": "La2CuIn7", "space_group": "P4mm", "property": "relaxed structure and formation energy", "method": {"name": "r²SCAN", "program": "dft", "known_error": "On alloys and other crystals with few anions or none in our tests, it missed measured formation enthalpies by 0.05 eV per atom and volumes by 1.5% on average. Its competing phases and elements may have used any of our builds. Put on one zero, their energies agreed within 0.13 meV per atom in nine of ten, but about one magnetic run in fifty ended in another state."}, "notes": ["A learned potential took the relaxation's first steps, and DFT finished it. No distortion of lower symmetry was looked for, except any that an order of spins or orbitals brings, so the crystal may be unstable against one.", "The hull is built from a list of measured and predicted phases of these elements, in the same method. Most of those were relaxed by a learned potential and then loosely by DFT, which in a few left the potential's cell as it was.", "In our tests the cohesive energies of 22 transition metals missed by 0.4 eV per atom on average, and a compound carries its elements' errors in proportion.", "The states at the Fermi level are averaged over about 0.1 eV.", "A label such as La1 counts that element's sites, in the structure's order.", "The formation energy is relative to double hcp La, fcc Cu and tetragonal In.", "Our list of phases has no other structure of this formula, so none was compared."], "values": {"formation_energy_eV_per_atom": -0.436, "energy_above_hull_meV_per_atom": 55, "cohesive_energy_eV_per_atom": 3.29, "band_gap_eV": 0.0, "states_at_fermi_level_per_eV_per_atom": 0.3, "unenhanced_sommerfeld_coefficient_mJ_per_K2_per_mol_of_atoms": 0.71, "density_g_per_cm3": 7.37, "volume_Å3_per_atom": 25.81, "magnetic_order": "none", "dimensions_of_bonding": 3, "is_polar": true, "nearest_neighbours_Å": {"Cu–In": 2.5, "In–In": 2.72, "La–In": 3.48}, "neighbours": {"La1": "16 In at 3.55 to 3.93 Å", "La2": "12 In (4 at 3.48, 4 at 3.54 and 4 at 3.71 Å) and 4 Cu at 3.62 Å", "Cu": "5 In (1 at 2.50 and 4 at 2.64 Å) and 4 La at 3.62 Å", "In1": "1 Cu at 2.50 Å, 4 In at 2.96 Å and 4 La at 3.48 Å", "In2": "5 In (1 at 2.72 and 4 at 2.94 Å) and 4 La at 3.55 Å", "In3": "5 In (1 at 2.72 and 4 at 2.90 Å) and 4 La at 3.63 Å", "In4": "2 Cu at 2.64 Å (126° apart), 6 In (2 at 2.94 and 4 at 3.32 Å) and 4 La (2 at 3.54 and 2 at 3.84 Å)", "In5": "8 In (2 at 2.90, 2 at 2.96 and 4 at 3.32 Å) and 4 La (2 at 3.71 and 2 at 3.93 Å) [distorted cuboctahedron]"}, "lowest_mixture_of_other_formulas": [{"formula": "LaCuIn4", "space_group": "Cmcm", "share_of_atoms": 0.6, "formation_energy_eV_per_atom": -0.42, "structure_is_from": "Alexandria"}, {"formula": "LaIn3", "space_group": "P6_3/mmc", "share_of_atoms": 0.4, "formation_energy_eV_per_atom": -0.598, "structure_is_by_analogy": true}], "energy_above_that_mixture_meV_per_atom": 55}, "structure": {"cell": {"a": 4.696, "c": 11.704}, "sites": [["La", "1a", 0, 0, 0], ["La", "1b", 0.5, 0.5, 0.4854], ["Cu", "1a", 0, 0, 0.3618], ["In", "1a", 0, 0, 0.5757], ["In", "1b", 0.5, 0.5, 0.1081], ["In", "1b", 0.5, 0.5, 0.8757], ["In", "2c", 0.5, 0, 0.2593], ["In", "2c", 0.5, 0, 0.7304]], "relaxed_in": "r²SCAN", "before_relaxation": {"source": "a guess, made by putting other elements into another crystal's structure, and relaxing or resizing it with learned potentials", "space_group": "P4mm", "cell": {"a": 4.633, "c": 11.698}, "sites": [["La", "1a", 0, 0, 0], ["La", "1b", 0.5, 0.5, 0.4838], ["Cu", "1a", 0, 0, 0.3596], ["In", "1a", 0, 0, 0.5721], ["In", "1b", 0.5, 0.5, 0.1021], ["In", "1b", 0.5, 0.5, 0.8731], ["In", "2c", 0.5, 0, 0.2554], ["In", "2c", 0.5, 0, 0.7266]]}}, "notes_on_the_results": {"notes": ["The relaxed crystal is itself among the listed phases, one built by analogy with a form of La₂CuAl₇.", "No lower state came from starting with parallel or opposed spins."]}, "run_times": {"relaxation_and_ground_state": ["The learned potential PET-MAD, first guess at the structure, which DFT may not use (10 atoms): 12 s on 4 vCPUs (Intel Xeon).", "r²SCAN single point, 7 runs (10 atoms): from 11 s (128 k-points, light settings) to 27 s (384 k-points) on 4 vCPUs (AMD EPYC), summing to 2.2 min.", "r²SCAN single point, 4 runs (20 atoms, 64 k-points, spin-polarised, light settings): 13 to 22 s each on 16 vCPUs (AMD EPYC), summing to 68 s.", "r²SCAN relaxation (10 atoms, 144 k-points, 5 steps): 19 s on 4 vCPUs (AMD EPYC).", "r²SCAN single point with band energies (10 atoms, 196 k-points, bands at 101 k-points): 11 s on 16 vCPUs (AMD EPYC).", "Together these used 32 vCPU-minutes."]}}